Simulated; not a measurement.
{"formula": "Sr7H12Cl2", "space_group": "P-6", "property": "Bader charges", "method": {"name": "r²SCAN, with Bader's analysis of the density", "program": "our DFT code", "known_error": "In our tests on over 100 crystals, our DFT code's and VASP's mean charges of an element differed by 0.01 e in the median, and by about 0.3 e at most, in perchlorates, where our DFT code's match a calculation with all the electrons."}, "notes": ["A Bader charge is not an oxidation state: in a salt it's usually smaller, and in an alloy it also counts how the atoms share the space.", "Our own script averages the atoms' charges, and gives any maximum of the density on a bond between two like atoms of a non-metal or metalloid to those atoms.", "The remaining notes are on the crystal's structure and ground state.", "The gap in r²SCAN is typically 20 to 30% too narrow, by our tests."], "values": {"mean_charges_e": {"Sr": 1.51, "H": -0.74, "Cl": -0.85}, "mean_basin_volumes_Å3": {"Sr": 18.7, "H": 12.4, "Cl": 29.0}}, "structure": {"cell": {"a": 9.962, "c": 3.933}, "sites": [["Sr", "1a", 0, 0, 0], ["Sr", "3j", 0.4123, 0.1077, 0], ["Sr", "3k", 0.1172, 0.7174, 0.5], ["H", "3j", 0.1188, 0.2766, 0], ["H", "3j", 0.4248, 0.3652, 0], ["H", "3k", 0.0489, 0.4396, 0.5], ["H", "3k", 0.2161, 0.113, 0.5], ["Cl", "1c", "1/3", "2/3", 0], ["Cl", "1f", "2/3", "1/3", 0.5]], "relaxed_in": "r²SCAN", "starting_structure": "a calculated one from the Materials Project"}, "ground_state": {"method": "r²SCAN", "program": "our DFT code", "energy_above_hull_meV_per_atom": 0, "magnetic_order": "none"}, "run_times": {"this_property": ["Our DFT code, r²SCAN single point with Bader charges (21 atoms, 160 k-points): 18 s on 4 vCPUs (AMD EPYC)."]}}